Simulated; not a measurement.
{"formula": "MnBr2", "space_group": "P-3m1", "property": "relaxed structure and ground state", "method": {"name": "PBE", "program": "dft", "in_general": "The crystal is relaxed with density functional theory in a plane-wave PAW code, using PBE, a GGA functional, with spin. DFT starts from a learned potential's guess (PET-MAD or PET-OMat) where that lies near the starting structure, and from the starting structure too where the guess goes far. A few collinear magnetic orders are tried wherever a moment survives, and the relaxation keeps the starting symmetry unless such an order lowers it. All this is at 0 K, for perfectly ordered crystals, without zero-point energy, spin–orbit coupling, a Hubbard U or long-range dispersion forces."}, "caution": "Some of these results are doubtful; see the notes after them.", "structure": {"cell": {"a": 3.875, "c": 7.242}, "sites": [["Mn", "1a", 0, 0, 0], ["Br", "2d", "1/3", "2/3", 0.2084]], "relaxed_in": "PBE", "starting_structure": "a calculated one from the Materials Project", "before_relaxation": {"space_group": "P-3m1", "cell": {"a": 3.871, "c": 6.483}, "sites": [["Mn", "1a", 0, 0, 0], ["Br", "2d", "1/3", "2/3", 0.2321]]}}, "values": {"volume_Å3_per_atom": 31.39, "density_g_per_cm3": 3.79, "formation_energy_eV_per_atom": -0.792, "band_gap_eV": 2.02, "least_direct_gap_eV": 2.05, "magnetic_order": "antiferromagnetic", "net_spin_moment_μB_per_formula_unit": 0.0, "largest_atomic_spin_moment_μB": 4.4}, "notes_on_the_results": {"notes": ["Relaxed MnBr₂: space group P-3m1, 3 atoms in the primitive cell, 31.39 Å³ per atom, 3.79 g/cm³", "Neighbours: Mn has 6 Br at 2.70 Å [MnBr₆ octahedron]. Br has 3 Mn at 2.70 Å. The shortest Mn–Mn distance is 3.88 Å.", "The strongest bonds, judged by their lengths, form layers, and the shortest contact between those is Br–Br at 4.78 Å.", "DFT ends in this structure both from the starting structure and from a learned potential's guess.", "Formation energy: −0.792 eV per atom, from α-Mn (space group I-43m, taken as ferrimagnetic, unlike the real metal) and solid Br₂ (space group Cmce).", "Magnetism: antiferromagnetic, with no net moment. Spins are opposed in 2/3 of the Mn–Mn pairs at 3.88 Å. The moments within atomic spheres, whose radii are about 0.4 of each atom's shortest bond and so grow with it, are Mn ±4.40, Br ±0.03 μB.", "This is the lowest state found from ten collinear starts. On the structure relaxed from parallel spins, rougher runs with fewer k-points give the states these energies in meV per Mn, by the share of Mn–Mn pairs that are opposed: this order (2/3 at 3.89 Å, 1/3 at 6.73 Å and all at 7.24 Å), −15.7; 2/3 at 3.89 Å, 1/3 at 6.73 Å and none at 7.24 Å, −15.7; 2/3 at 3.89 Å, 2/3 at 6.73 Å and none at 7.24 Å, −14.0; 2/3 at 3.89 Å, 2/3 at 6.73 Å and all at 7.24 Å, −13.9; parallel, 0. With each relaxed and with the full k-points, this state lies 16.5 meV per Mn below parallel spins. The list leaves out further states, from −0.5 up.", "By our own fit to the orders' energies, the Mn–Mn pairs at 3.89 Å favour opposed spins, yet this order has 1/3 of them parallel. So a non-collinear order, which this search leaves out, is likely to be lower.", "This order shifts atoms by up to 0.02 Å, which is averaged out in the structure above.", "Band gap (PBE): 2.02 eV, indirect. The least direct gap is 2.05 eV. That is in the zone of the magnetic cell, which is 4 times as large as the crystal's primitive cell and folds its bands."]}, "run_times": {"this_calculation": ["PBE single point, 15 runs (spin-polarised): from 3 s (3 atoms, 144 k-points) to 8 s (12 atoms, 48 k-points, light settings) on 4 vCPUs, summing to 63 s.", "PBE relaxation, 7 runs (spin-polarised): from 4 s (3 atoms, 75 k-points, 2 steps) to 9 s (6 atoms, 54 k-points, 9 steps) on 4 vCPUs, summing to 45 s.", "PBE relaxation, 2 runs (spin-polarised): 8 s (12 atoms, 144 k-points, 4 steps) and 39 s (6 atoms, 288 k-points, 8 steps) on 16 vCPUs.", "PBE single point with band energies, 3 runs (12 atoms, 144 k-points, spin-polarised): from 14 s (bands at 32 k-points) to 17 s (bands at 66 k-points) on 16 vCPUs (Intel Xeon), summing to 45 s.", "Together these used 32 vCPU-minutes."]}}